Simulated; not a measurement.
{"material": "amorphous Ba₀.₉Hf₀.₁O₁.₁ on Ge", "family": "amorphous insulators on silicon, germanium and other cubic channels", "design": {"channel": "Ge", "host": "Ba", "guest": "Hf", "share": 0.1, "nitrogen": 0}, "what": "one cell of amorphous Ba₀.₉Hf₀.₁O₁.₁", "formula": "Ba39Hf4O47", "method": "Quenched from the melt with the learned potential PET-MAD, which also gave the vibrations, and relaxed with its cell in r²SCAN (our DFT code). The gap with vibrations is from one snapshot, so its difference from the gap at rest is noisy. A gap is at Γ. It passes over one filled level for every 20 anions, and up to as many empty ones that are spread over fewer than ten atoms. Our DFT code is version 0.2.0, and VASP is version 6.6.1, in our patched build r10. PET-MAD gives forces in two ways, as the gradient of its energy and by a quicker direct prediction, which needn't agree with it. This cell was quenched with the gradient, and the glasses in the method's own check against measurements with the direct forces. The optical permittivity is from r²SCAN in VASP.", "check_against_measurements": {"summary": "This method failed its check, against internal photoemission from one group on 12 channels and photoemission from seven groups on silicon. Between channels, a change in the insulator's conduction edge over the channel's valence edge was 0.68 eV off (root mean square), where 0.5 was allowed and predicting no change gives 0.70. A change of insulator was 0.69 eV off for electrons, against 0.64, and 0.87 for holes, against 0.92. Without silica, both were about twice as far off as predicting no change. Against internal photoemission, the conduction edges of insulators other than silica lay 0.5 eV too low on silicon, on average, and 0.5 eV too high on germanium. Barriers for holes were 0.7 eV too high on average, and Al₂O₃'s and HfO₂'s on silicon 0.9 to 2.3 eV too high. Nine of the alloy channels weren't compared, SiGe among them. The channel's gap, which the barrier for electrons subtracts, is unchecked, as are the density, the permittivity and the bonds.", "properties": {}}, "caveats": ["By our own rule, a cell is partly crystallised if its cations' strongest Bragg peak is over half a perfect crystal's. Glassy ones have 0.15 to 0.4 of it, and some lie between.", "The hybrid's gaps of these glasses can miss those of real films by about 2 eV either way. Silica's is 9.9 eV against a measured 8.9 (Afanas'ev and Stesmans, 2000)."], "quench_ps": 13.8, "partly_crystallised": false, "density_g_cm3": 5.351, "optical_permittivity_zz": 3.572, "gap_ev": {"r2scan": 2.229, "hse06": 3.086, "dielectric_dependent_pbe0": 4.037, "dielectric_dependent_pbe0_with_vibrations": 4.045}, "cations": {"Ba": {"anions_around": 4.872, "median_bond_angstrom": 2.666}, "Hf": {"anions_around": 5.25, "median_bond_angstrom": 2.042}}, "largest_force_left_ev_angstrom": 0.042, "structure_from_learned_potential": {"lattice_angstrom": [[12.753, 0.0, 0.0], [0.0, 12.753, 0.0], [0.0, 0.0, 12.753]], "sites_fractional": [["Ba", 0.1299, 0.8742, 0.1051], ["Ba", 0.5314, 0.8, 0.4165], ["Ba", 0.1395, 0.1858, 0.5426], ["Ba", 0.9383, 0.0777, 0.0157], ["Ba", 0.0043, 0.2974, 0.168], ["Ba", 0.4422, 0.5079, 0.6217], ["Ba", 0.7846, 0.8782, 0.2429], ["Ba", 0.977, 0.4834, 0.646], ["O", 0.4364, 0.7068, 0.9151], ["Ba", 0.6349, 0.1349, 0.3425], ["O", 0.6748, 0.8762, 0.0642], ["O", 0.0275, 0.1832, 0.854], ["Ba", 0.7017, 0.6263, 0.5856], ["Ba", 0.0212, 0.6102, 0.0988], ["O", 0.5696, 0.491, 0.1411], ["O", 0.4499, 0.7802, 0.2237], ["O", 0.8704, 0.9173, 0.6066], ["Ba", 0.8426, 0.7947, 0.0003], ["O", 0.5931, 0.1295, 0.7452], ["Ba", 0.4466, 0.1976, 0.862], ["Ba", 0.5673, 0.4701, 0.3675], ["O", 0.5589, 0.7553, 0.6133], ["Ba", 0.434, 0.1903, 0.5894], ["O", 0.4563, 0.1553, 0.2428], ["O", 0.5653, 0.5938, 0.7667], ["Ba", 0.622, 0.6737, 0.1654], ["Ba", 0.2364, 0.6763, 0.8815], ["O", 0.0855, 0.9645, 0.6898], ["Ba", 0.6674, 0.01, 0.9037], ["Ba", 0.2998, 0.9303, 0.6338], ["O", 0.1214, 0.083, 0.1213], ["Ba", 0.9249, 0.3421, 0.891], ["O", 0.1214, 0.3833, 0.5798], ["Ba", 0.4668, 0.867, 0.0267], ["O", 0.5926, 0.3284, 0.9202], ["O", 0.2896, 0.1247, 0.7042], ["Ba", 0.9978, 0.7098, 0.3693], ["Ba", 0.8946, 0.1067, 0.7105], ["O", 0.989, 0.479, 0.2292], ["Ba", 0.3027, 0.1526, 0.099], ["O", 0.9453, 0.8956, 0.4043], ["O", 0.8279, 0.0707, 0.3257], ["O", 0.5606, 0.8707, 0.8137], ["O", 0.0696, 0.7864, 0.9384], ["O", 0.446, 0.9891, 0.512], ["O", 0.0786, 0.4316, 0.9914], ["O", 0.2144, 0.3561, 0.1848], ["O", 0.7048, 0.3218, 0.324], ["O", 0.1389, 0.7088, 0.2303], ["O", 0.068, 0.7693, 0.5637], ["Ba", 0.2115, 0.6368, 0.5834], ["Ba", 0.8519, 0.2739, 0.4661], ["O", 0.4079, 0.3474, 0.718], ["Ba", 0.0278, 0.0598, 0.3064], ["O", 0.846, 0.2536, 0.0453], ["O", 0.1653, 0.5539, 0.7439], ["Hf", 0.4959, 0.7346, 0.7665], ["Ba", 0.6617, 0.3125, 0.1029], ["Hf", 0.2212, 0.4172, 0.0445], ["O", 0.3484, 0.0223, 0.9688], ["O", 0.0264, 0.2595, 0.3631], ["Ba", 0.4879, 0.5003, 0.9445], ["O", 0.3469, 0.7328, 0.7042], ["Hf", 0.8224, 0.9972, 0.471], ["O", 0.2863, 0.5545, 0.0445], ["O", 0.359, 0.5119, 0.4131], ["O", 0.1685, 0.9707, 0.4665], ["O", 0.6546, 0.6437, 0.3765], ["O", 0.9683, 0.079, 0.5162], ["O", 0.8342, 0.6768, 0.1715], ["Ba", 0.6171, 0.9606, 0.6322], ["Ba", 0.9702, 0.8247, 0.766], ["O", 0.9364, 0.5336, 0.464], ["Hf", 0.0376, 0.9241, 0.5402], ["O", 0.8516, 0.9638, 0.8664], ["Ba", 0.659, 0.3248, 0.7242], ["Ba", 0.3608, 0.321, 0.3109], ["Ba", 0.3423, 0.0199, 0.3535], ["Ba", 0.8166, 0.5122, 0.3026], ["Ba", 0.2137, 0.3572, 0.7631], ["O", 0.6924, 0.9189, 0.4266], ["O", 0.3032, 0.3201, 0.9596], ["O", 0.8584, 0.3254, 0.6946], ["O", 0.9418, 0.9079, 0.1277], ["Ba", 0.1117, 0.433, 0.3837], ["O", 0.3038, 0.1935, 0.4352], ["O", 0.617, 0.4547, 0.5598], ["Ba", 0.1762, 0.0561, 0.8514], ["Ba", 0.3214, 0.6327, 0.2352], ["O", 0.7418, 0.1156, 0.5367]]}, "structure_after_r2scan": {"lattice_angstrom": [[12.653, 0.317, -0.337], [0.317, 13.096, 0.01], [-0.337, 0.01, 12.792]], "sites_fractional": [["Ba", 0.1265, 0.8643, 0.1183], ["Ba", 0.5314, 0.8041, 0.4138], ["Ba", 0.1339, 0.1802, 0.5481], ["Ba", 0.9432, 0.0774, 0.0142], ["Ba", 0.0213, 0.2983, 0.1696], ["Ba", 0.4387, 0.5087, 0.6092], ["Ba", 0.7774, 0.8946, 0.2385], ["Ba", 0.977, 0.4855, 0.6504], ["O", 0.439, 0.7051, 0.904], ["Ba", 0.627, 0.1484, 0.3446], ["O", 0.6653, 0.8718, 0.0644], ["O", 0.0155, 0.172, 0.8571], ["Ba", 0.7001, 0.6113, 0.5818], ["Ba", 0.0189, 0.6042, 0.1036], ["O", 0.6108, 0.5045, 0.1328], ["O", 0.4416, 0.7712, 0.2192], ["O", 0.8649, 0.9271, 0.6105], ["Ba", 0.8467, 0.8011, 0.0049], ["O", 0.5985, 0.1247, 0.7466], ["Ba", 0.454, 0.2044, 0.866], ["Ba", 0.5622, 0.4729, 0.3533], ["O", 0.5631, 0.7515, 0.6095], ["Ba", 0.4432, 0.1802, 0.5933], ["O", 0.4404, 0.1535, 0.256], ["O", 0.5717, 0.5899, 0.7605], ["Ba", 0.6291, 0.6852, 0.1729], ["Ba", 0.2375, 0.6682, 0.876], ["O", 0.0902, 0.9669, 0.6983], ["Ba", 0.6528, 0.0026, 0.9022], ["Ba", 0.3097, 0.9351, 0.6457], ["O", 0.131, 0.0666, 0.1352], ["Ba", 0.9311, 0.3388, 0.8864], ["O", 0.1058, 0.3703, 0.5849], ["Ba", 0.4625, 0.8619, 0.02], ["O", 0.5952, 0.331, 0.9237], ["O", 0.292, 0.1394, 0.7048], ["Ba", 0.9828, 0.7175, 0.3678], ["Ba", 0.8785, 0.1068, 0.7137], ["O", 0.9872, 0.4734, 0.2311], ["Ba", 0.3041, 0.1453, 0.1012], ["O", 0.943, 0.904, 0.4087], ["O", 0.8148, 0.0729, 0.324], ["O", 0.5548, 0.8644, 0.805], ["O", 0.0643, 0.768, 0.9521], ["O", 0.4446, 0.9824, 0.52], ["O", 0.0786, 0.4389, 0.9893], ["O", 0.2269, 0.3484, 0.1705], ["O", 0.6996, 0.3257, 0.3217], ["O", 0.1343, 0.7001, 0.2387], ["O", 0.0585, 0.7786, 0.5748], ["Ba", 0.2077, 0.6545, 0.575], ["Ba", 0.8486, 0.2731, 0.4702], ["O", 0.425, 0.3466, 0.7045], ["Ba", 0.0162, 0.0618, 0.3084], ["O", 0.8632, 0.2568, 0.0447], ["O", 0.1751, 0.5556, 0.7285], ["Hf", 0.4989, 0.7301, 0.7578], ["Ba", 0.6848, 0.3198, 0.1044], ["Hf", 0.2262, 0.4082, 0.031], ["O", 0.3756, 0.035, 0.9612], ["O", 0.0221, 0.259, 0.3642], ["Ba", 0.5077, 0.5116, 0.9464], ["O", 0.3478, 0.7339, 0.6929], ["Hf", 0.816, 0.0012, 0.4704], ["O", 0.3027, 0.5347, 0.0297], ["O", 0.353, 0.5084, 0.4049], ["O", 0.1681, 0.9681, 0.4784], ["O", 0.6495, 0.6382, 0.3801], ["O", 0.9604, 0.0809, 0.5204], ["O", 0.8429, 0.6897, 0.1904], ["Ba", 0.627, 0.9488, 0.6322], ["Ba", 0.9733, 0.8335, 0.7692], ["O", 0.9396, 0.5409, 0.4672], ["Hf", 0.0375, 0.93, 0.5471], ["O", 0.8452, 0.9601, 0.872], ["Ba", 0.6516, 0.3285, 0.7247], ["Ba", 0.3517, 0.3162, 0.327], ["Ba", 0.3304, 0.0248, 0.3616], ["Ba", 0.816, 0.5134, 0.3012], ["Ba", 0.2336, 0.3626, 0.7453], ["O", 0.6896, 0.9214, 0.4232], ["O", 0.2829, 0.2977, 0.945], ["O", 0.8526, 0.3336, 0.6924], ["O", 0.9384, 0.9145, 0.1324], ["Ba", 0.1036, 0.4323, 0.3965], ["O", 0.2957, 0.1914, 0.4441], ["O", 0.6094, 0.4502, 0.5476], ["Ba", 0.1881, 0.0759, 0.8483], ["Ba", 0.3193, 0.6252, 0.2318], ["O", 0.731, 0.1193, 0.5309]]}, "run_times": ["r²SCAN and HSE06 on the channel's crystal in our DFT code (8 atoms): 44 s on 16 vCPUs (Intel Xeon).", "melt and quench of the insulator on the channel with PET-MAD, 10 runs (213 atoms): 721 to 1,170 s each on 16 vCPUs (AMD EPYC).", "r²SCAN relaxation of the stack in our DFT code, 10 runs (213 atoms): 396 to 1,204 s each on 16 vCPUs (AMD EPYC, Intel Xeon).", "melt, quench and vibrations of the glass with PET-MAD, on its energy's gradient, 6 runs (90 atoms): 2,021 to 2,104 s each on 4 vCPUs (AMD EPYC).", "r²SCAN relaxation of the glass in our DFT code, 6 runs (90 atoms): 388 to 1,434 s each on 16 vCPUs (Intel Xeon).", "levels of the glass in our DFT code, once with HSE06 and twice with dielectric-dependent PBE0, 6 runs (90 atoms): 337 to 1,194 s each on 16 vCPUs (AMD EPYC, Intel Xeon)."]}